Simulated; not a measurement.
{"film": "amorphous InGaZnO₄", "defect": "one added H", "series": "Added H atoms in amorphous InGaZnO₄, from site to site", "method": "Plane-wave PAW DFT in our DFT code, at the one k-point (¼, ¼, ¼) and at the film's own fixed lattice. r²SCAN found the structures, with the middle of a smooth cutoff at 330 eV in the searches and then at 540 eV. HSE06, DD-PBE0 and HISS are single points at those structures, at 510 eV. DD-PBE0 has 1/ε∞ = 0.276 of exact exchange, by the film's calculated ε∞, and HISS is a double range-separated hybrid. An even number of electrons was relaxed without spin, and then tested for a lower magnetic state in r²SCAN, but in the hybrids only at saddles with a narrow gap. \"HSE06, relaxed\" is no single point, but has each structure converged again in HSE06. At each charge DFT relaxed starting structures about the site, and for a full shell that stayed there a learned potential proposed more. The lowest form at the site was taken, which needn't be the lowest in the cell. Where hops were searched, it then settled, step by step, into any lower minimum that it reaches with its electrons kept, either over less than 0.2 eV or, if that minimum is no hop away, by a way no higher than its lowest hop. Values are for the settled form unless they say otherwise. H was searched throughout one sphere, of radius 3.5 Å about an O, so its forms lie at different places. At +1 it's a hydroxyl. At −1 it was searched as H⁻ on metal, and separately as a hydroxyl beside two electrons that metals trap within 4.2 Å of the H, and a level takes the lower of those in each method unless it says otherwise. That second search mostly began by drawing two metals together as the O between them made way. It had no learned potential, hops or settling, so how fast its form arises is unknown, and charge 0 wasn't started from it. A hop moves an O or H by over 1.5 Å to another site, or changes what an H is bonded to. It keeps any trapped electrons at every minimum and saddle on its way, and in r²SCAN has a barrier back of at least 0.15 eV. Its barrier is r²SCAN's highest saddle over the start, with no zero-point energy or correction for images. Where it has several, those within 0.1 eV of that one were tested too, and some lower ones, as where its prefactor is large. Its rate adds the waiting time over any of them that lengthens the wait by a quarter or more in some method. An untested one may still be the slowest. A rate is along that one way, and counts no time in any minimum but the start. A hop's end may fall further. A single hop may be undone, so these aren't the activation energies of diffusion. Climbing-image nudged elastic bands (NEBs) ran towards the likeliest neighbouring minima. A saddle was sought at each hump, and any that converged was relaxed down both sides, until saddles, or NEBs with no hump, joined the two ends, or a few rounds had run. The lowest hops found are given, with each sort of end in turn. Rates are from harmonic transition-state theory with quantum modes and no thermal expansion, times Skodje and Truhlar's tunnelling factor for a parabolic barrier. A prefactor is one saddle's rate divided by exp(−barrier/kT), so it includes the zero-point energy, which the barrier leaves out. Every method's rate has r²SCAN's prefactor, in which any other mode within 15 cm⁻¹ of zero counts as 15. The modes are the whole cell's, at the lower cutoff. Structures and charges are r²SCAN's. In, Ga and Zn count as bonded to O within 2.65, 2.35 and 2.5 Å, and to H within 2.45, 2.2 and 2.25. A bond to O is broken or made if it passes that by 0.15 Å on both sides. Coordinates are in Å from the O, the vacant site, the H or the middle of two H.", "film's_making": "The film is modelled by 8 cubic, periodic and stoichiometric cells of 168 atoms, with no surface and no hydrogen of their own. A learned potential cooled each from a melt, at 10 K/ps from 1,900 to 700 K, at no pressure. r²SCAN relaxed the cells to zero pressure, though a cube keeps a shear stress of about 1 GPa, and aged them: it put a vacancy (neutral, and +2) or a proton at each O, or a hydride beside each metal atom, relaxed, undid that and relaxed again, and kept any form that was over 0.04 eV lower with no O–O or metal–metal bond. A wider search can still find lower ones. A sputtered or ALD film isn't made so, and its structure may differ.", "known_errors": "At 34 sites r²SCAN's search was repeated with twice the effort and another seed. Of their 50 lowest barriers, 37 stayed within 0.05 eV. The rest moved by a median of 24%, and three several-fold, mostly as the defect began in another form. At the full cutoff and with opposite finite differences, 12 hops' r²SCAN prefactors moved by 0.08 of a decade (root mean square; 20%), but the harmonic approximation itself wasn't tested. Converged again in cells eight times as large, in r²SCAN at the lower cutoff, 61 barriers moved by 0.10 eV (root mean square; 12% of their mean), and most where the defect rearranges the film widely. Nine more had saddles whose filled level lay over r²SCAN's conduction edge or within 0.3 eV of it, and at least four of those ionised. Even with their electrons kept at the defect, the nine fell by 25% on average (17% in HSE06 at those structures), and two by over 75%. At the same structures, 31 r²SCAN barriers differed in VASP by 0.05 eV (root mean square; 6%). Against the RPA at the same structures, 36 barriers of defects with H were on average 12% lower in r²SCAN, and 7 to 8% in HSE06 and DD-PBE0, while HISS's scattered by 12%. For 24 of bare vacancies, the root mean square difference was 5% in HSE06 and DD-PBE0, 10% in r²SCAN and 14% in HISS. ", "lab_check": "We found no measurement of single hops in a film, or of H⁻'s, so only H⁺'s long-range diffusion was tested. For H⁺ in crystalline In₂O₃, HSE06's diffusivity at 450 °C was 6 times the measured one, within our bar of 30 times, but its activation energy was 44% (0.21 eV) too high, which misses our bar of 25%. In amorphous InGaZnO₄, HSE06's diffusivity (a geometric mean of eight cells) was off from four measured ones by a factor of 12 (from the logarithms' root mean square), within the bar of 30, being about 12 times too low at 100 °C and 19 times too high at 400. Its activation energy was 54% (0.44 eV) over the slope through those four, which misses the bar of 25%, and the other methods' were 46 to 68% over. The search was widened after the first comparison, in which HSE06 had a factor of 14 and 61%. The four are from one study, by way of a later paper's figure, of films rich in H whose ratio we took to be 1:1:1, and don't lie on one line: deuterium's slope up to 200 °C is 0.89 eV, and H's from 300 °C is 1.29. In crystalline ZnO, where we set no bar as measured slopes disagree, HSE06's diffusivity at 300 °C was about 85 times two measured ones, which traps may lower. Models of films' anneals and transistors' drift that were built on like calculations have missed their tests against measurements.", "cell": {"atoms": "In24 Ga24 Zn24 O96", "side_Å": 12.84, "film's_density_g/cm³": 5.84}, "site": "cell 5, site 102, an O that was chosen at random, apart from its cell's others", "charges": [{"charge": "+1", "start": {"hydrogen_is": "a hydroxyl", "hydrogen": [{"nearest_O_Å": 0.995, "next_O_Å": 1.73, "between_those_O_Å": 2.7, "nearest_O's_metals": "Ga at 1.87 Å (5 O), In at 2.10 Å (6 O)", "Bader_charge_e": 0.62}]}, "search": "17 relaxations at neighbouring places, 35 NEBs and 39 saddles", "hops": [{"hop": "the proton moves to another O", "saddles_on_the_way": 1, "H_moves_Å": [1.49], "film's_change": {"furthest_move": "Zn by 1.01 Å", "move_over_0.5_Å": "1 Zn and 1 O", "bonds_broken": "1 Zn–O", "bonds_made": "2 Zn–O"}, "saddle": {"its_unstable_mode_moves_most": "H", "hydrogen": [{"nearest_O_Å": 1.13, "next_O_Å": 1.32, "between_those_O_Å": 2.43, "nearest_O's_metals": "Ga at 1.88 Å (4 O), Zn at 2.00 Å (4 O), Zn at 2.21 Å (4 O)", "Bader_charge_e": 0.62}], "atoms_within_3.5_Å_of_the_moving_H_xyz": "H 0.00 0.00 0.00; O -0.40 0.67 -0.82; O 0.79 -0.69 0.81; Ga 0.94 0.02 -1.98; Zn 0.01 2.33 0.21; O 0.62 -1.79 -1.68; Zn -2.49 -0.06 -0.88; O -2.19 -1.49 0.31; Ga 1.32 -2.35 0.25; In 0.84 0.11 2.69; O 1.46 1.91 1.52; O 2.65 0.40 -1.49; O -1.61 2.32 1.28; Zn 2.92 1.04 0.44; O -1.28 -0.32 2.99; In -1.44 -2.89 -1.14; Ga -2.28 -1.59 2.09", "imaginary_wavenumber_cm⁻¹": 277}, "end": {"hydrogen_is": "a hydroxyl", "hydrogen": [{"nearest_O_Å": 0.977, "next_O_Å": 2.21, "between_those_O_Å": 3.08, "nearest_O's_metals": "Ga at 1.87 Å (4 O), Zn at 2.00 Å (4 O)", "Bader_charge_e": 0.6}]}, "end_over_the_start_eV": {"r²SCAN": 0.05, "HSE06": 0.08, "DD-PBE0": 0.08, "HISS": 0.11, "HSE06, relaxed": 0.08}, "barrier_eV": {"r²SCAN": 0.25, "HSE06": 0.26, "DD-PBE0": 0.27, "HISS": 0.3, "HSE06, relaxed": 0.26}, "barrier's_range_across_methods": {"eV": 0.05, "percent_of_their_mean": 17}, "zero-point_change_eV": -0.1, "rates": {"100 °C": {"prefactor_THz": 190.0, "log10_of_the_rate_per_second": {"r²SCAN": 10.8, "HSE06": 10.8, "DD-PBE0": 10.7, "HISS": 10.2, "HSE06, relaxed": 10.8}, "range_in_decades": 0.6, "H's_rate_over_D's": 2.4}, "250 °C": {"prefactor_THz": 88.0, "log10_of_the_rate_per_second": {"r²SCAN": 11.5, "HSE06": 11.5, "DD-PBE0": 11.4, "HISS": 11.0, "HSE06, relaxed": 11.5}, "range_in_decades": 0.4, "H's_rate_over_D's": 1.9}, "400 °C": {"prefactor_THz": 59.0, "log10_of_the_rate_per_second": {"r²SCAN": 11.9, "HSE06": 11.8, "DD-PBE0": 11.8, "HISS": 11.5, "HSE06, relaxed": 11.8}, "range_in_decades": 0.3, "H's_rate_over_D's": 1.7}}}, {"hop": "the proton moves to another O", "saddles_on_the_way": 2, "H_moves_Å": [4.31], "film's_change": {"furthest_move": "O by 0.61 Å", "move_over_0.5_Å": "1 O", "bonds_made": "1 Zn–O"}, "saddle": {"its_unstable_mode_moves_most": "H", "hydrogen": [{"nearest_O_Å": 1.2, "next_O_Å": 1.24, "between_those_O_Å": 2.44, "nearest_O's_metals": "Zn at 1.96 Å (4 O), In at 2.12 Å (6 O), Zn at 2.22 Å (5 O)", "Bader_charge_e": 0.58}], "atoms_within_3.5_Å_of_the_moving_H_xyz": "H 0.00 0.00 0.00; O 1.11 0.34 0.30; O -1.19 -0.20 -0.29; Zn 0.42 1.77 -0.84; In 1.52 -1.73 0.49; In -1.71 0.63 1.51; Ga -1.12 -1.90 -0.97; O 0.66 -1.94 -1.59; O -1.05 2.43 0.31; O -0.46 -2.66 0.78; O 0.15 0.91 -2.70; O -0.10 0.96 2.96; Zn 3.21 1.00 0.65; O -1.66 -1.12 2.85; O 1.55 -1.64 2.66", "imaginary_wavenumber_cm⁻¹": 729}, "end": {"hydrogen_is": "a hydroxyl", "hydrogen": [{"nearest_O_Å": 0.995, "next_O_Å": 1.64, "between_those_O_Å": 2.63, "nearest_O's_metals": "Zn at 2.00 Å (5 O), Zn at 2.07 Å (4 O), In at 2.15 Å (6 O)", "Bader_charge_e": 0.6}]}, "end_over_the_start_eV": {"r²SCAN": 0.0, "HSE06": -0.06, "DD-PBE0": -0.07, "HISS": -0.11, "HSE06, relaxed": -0.06}, "barrier_eV": {"r²SCAN": 0.87, "HSE06": 0.85, "DD-PBE0": 0.85, "HISS": 0.88, "HSE06, relaxed": 0.85}, "barrier's_range_across_methods": {"eV": 0.03, "percent_of_their_mean": 3}, "zero-point_change_eV": -0.11, "other_saddles_that_slow_it": [{"over_r²SCAN's_highest_eV": {"r²SCAN": -0.05, "HSE06": -0.06, "DD-PBE0": -0.07, "HISS": -0.1}, "imaginary_wavenumber_cm⁻¹": 116, "zero-point_change_eV": -0.03, "prefactor_THz": {"100 °C": 9.1, "250 °C": 8.4, "400 °C": 8.0}}], "rates": {"100 °C": {"prefactor_THz": 170.0, "log10_of_the_rate_per_second": {"r²SCAN": 1.8, "HSE06": 2.2, "DD-PBE0": 2.2, "HISS": 2.1, "HSE06, relaxed": 2.2}, "range_in_decades": 0.4, "H's_rate_over_D's": 1.6}, "250 °C": {"prefactor_THz": 74.0, "log10_of_the_rate_per_second": {"r²SCAN": 4.9, "HSE06": 5.2, "DD-PBE0": 5.2, "HISS": 5.1, "HSE06, relaxed": 5.2}, "range_in_decades": 0.3, "H's_rate_over_D's": 1.5}, "400 °C": {"prefactor_THz": 47.0, "log10_of_the_rate_per_second": {"r²SCAN": 6.6, "HSE06": 6.9, "DD-PBE0": 6.9, "HISS": 6.8, "HSE06, relaxed": 6.8}, "range_in_decades": 0.2, "H's_rate_over_D's": 1.4}}, "notes": ["Its rates, and H's over D's (in r²SCAN), count the other saddle given too, while the barrier and the prefactor beside them are those of r²SCAN's highest alone. A height over it is from single points at both saddles, as the search left them, with spin tested only at a narrow gap. Relaxed HSE06 takes HSE06's."]}, {"hop": "the proton moves to another O", "saddles_on_the_way": 2, "at_the_highest": "a rearrangement on the way", "H_moves_Å": [3.32], "film's_change": {"furthest_move": "O by 0.65 Å", "move_over_0.5_Å": "2 O", "bonds_broken": "1 In–O", "bonds_made": "1 Zn–O"}, "saddle": {"its_unstable_mode_moves_most": "H", "hydrogen": [{"nearest_O_Å": 1.008, "next_O_Å": 1.57, "between_those_O_Å": 2.48, "nearest_O's_metals": "Ga at 1.86 Å (4 O), In at 2.08 Å (6 O)", "Bader_charge_e": 0.6}], "atoms_within_3.5_Å_of_the_moving_H_xyz": "H 0.00 0.00 0.00; O -0.32 0.71 -0.64; O 0.88 -1.29 0.22; Ga 0.16 -0.55 -1.92; O -0.39 0.20 2.20; In -0.47 2.03 0.96; In -1.00 -1.70 1.79; In 2.73 -0.22 -0.12; O -1.07 -1.91 -1.78; O 1.96 -0.51 -2.23; O -2.66 -1.48 0.57; Ga 1.32 0.48 2.83; O -2.54 1.52 1.21; O 2.61 1.87 -0.05; Ga -3.45 0.21 0.24; O 1.12 2.30 2.39", "imaginary_wavenumber_cm⁻¹": 81}, "end": {"hydrogen_is": "a hydroxyl", "hydrogen": [{"nearest_O_Å": 1.024, "next_O_Å": 1.44, "between_those_O_Å": 2.46, "nearest_O's_metals": "Ga at 2.07 Å (5 O), In at 2.11 Å (5 O), In at 2.16 Å (6 O)", "Bader_charge_e": 0.63}]}, "end_over_the_start_eV": {"r²SCAN": 0.25, "HSE06": 0.23, "DD-PBE0": 0.23, "HISS": 0.23, "HSE06, relaxed": 0.22}, "barrier_eV": {"r²SCAN": 1.04, "HSE06": 1.03, "DD-PBE0": 1.03, "HISS": 1.04, "HSE06, relaxed": 1.03}, "barrier's_range_across_methods": {"eV": 0.01, "percent_of_their_mean": 1}, "zero-point_change_eV": -0.01, "rates": {"100 °C": {"prefactor_THz": 9.2, "log10_of_the_rate_per_second": {"r²SCAN": -1.1, "HSE06": -0.9, "DD-PBE0": -1.0, "HISS": -1.0, "HSE06, relaxed": -1.0}, "range_in_decades": 0.2, "H's_rate_over_D's": 1.0}, "250 °C": {"prefactor_THz": 9.4, "log10_of_the_rate_per_second": {"r²SCAN": 2.9, "HSE06": 3.1, "DD-PBE0": 3.0, "HISS": 3.0, "HSE06, relaxed": 3.0}, "range_in_decades": 0.1, "H's_rate_over_D's": 1.0}, "400 °C": {"prefactor_THz": 9.4, "log10_of_the_rate_per_second": {"r²SCAN": 5.2, "HSE06": 5.3, "DD-PBE0": 5.3, "HISS": 5.2, "HSE06, relaxed": 5.2}, "range_in_decades": 0.1, "H's_rate_over_D's": 1.0}}}]}, {"charge": "−1", "start": {"hydrogen_is": "H on metal", "hydrogen": [{"nearest_O_Å": 2.496, "its_metals": "Ga at 1.60 Å (3 O), Zn at 1.82 Å (4 O)", "Bader_charge_e": -0.41}]}, "search": "22 relaxations at neighbouring places, 16 NEBs and 19 saddles", "ionising": "It can give electrons to the conduction band, as it becomes a hydroxyl. In r²SCAN the lowest such way found has its top 0.98 eV over the start. That is only an upper bound, and has no rate, since the band lies well over its true edge at this k-point.", "hops": [{"hop": "H moves among the metals", "saddles_on_the_way": 2, "H_moves_Å": [3.37], "film's_change": {"furthest_move": "Zn by 1.81 Å", "move_over_0.5_Å": "2 Zn and 4 O", "bonds_broken": "3 In–O, 1 Ga–O and 5 Zn–O", "bonds_made": "1 In–O, 1 Ga–O and 3 Zn–O"}, "saddle": {"its_unstable_mode_moves_most": "H", "hydrogen": [{"nearest_O_Å": 2.204, "its_metals": "Zn at 1.61 Å (3 O), Ga at 1.98 Å (4 O), In at 2.13 Å (5 O)", "Bader_charge_e": -0.44}], "atoms_within_3.5_Å_of_the_moving_H_xyz": "H 0.00 0.00 0.00; Zn 0.10 -1.61 0.08; Ga -0.01 0.83 -1.80; In -1.69 0.65 1.12; O 1.77 0.67 -1.13; O -1.47 1.46 -0.87; O -1.58 -1.52 1.13; O 1.15 1.12 2.10; O 1.71 -1.68 1.30; Zn 2.47 1.33 0.49; O -0.34 -2.70 -1.40; Ga 1.42 -0.55 2.74; O -1.19 2.55 1.85; O -0.33 0.02 -3.45", "imaginary_wavenumber_cm⁻¹": 149}, "end": {"hydrogen_is": "H on metal", "hydrogen": [{"nearest_O_Å": 2.29, "its_metals": "Zn at 1.82 Å (4 O), In at 1.84 Å (5 O), Ga at 2.11 Å (4 O)", "Bader_charge_e": -0.46}]}, "end_over_the_start_eV": {"r²SCAN": 0.34, "HSE06": 0.28, "DD-PBE0": 0.29, "HISS": 0.31, "HSE06, relaxed": 0.28}, "barrier_eV": {"r²SCAN": 0.68, "HSE06": 0.63, "DD-PBE0": 0.64, "HISS": 0.63, "HSE06, relaxed": 0.64}, "barrier's_range_across_methods": {"eV": 0.05, "percent_of_their_mean": 8}, "zero-point_change_eV": 0.01, "rates": {"100 °C": {"prefactor_THz": 0.91, "log10_of_the_rate_per_second": {"r²SCAN": 2.8, "HSE06": 3.4, "DD-PBE0": 3.3, "HISS": 3.5, "HSE06, relaxed": 3.3}, "range_in_decades": 0.7, "H's_rate_over_D's": 1.2}, "250 °C": {"prefactor_THz": 0.96, "log10_of_the_rate_per_second": {"r²SCAN": 5.4, "HSE06": 5.9, "DD-PBE0": 5.8, "HISS": 5.9, "HSE06, relaxed": 5.8}, "range_in_decades": 0.5, "H's_rate_over_D's": 1.1}, "400 °C": {"prefactor_THz": 0.98, "log10_of_the_rate_per_second": {"r²SCAN": 6.9, "HSE06": 7.3, "DD-PBE0": 7.2, "HISS": 7.3, "HSE06, relaxed": 7.2}, "range_in_decades": 0.4, "H's_rate_over_D's": 1.1}}}, {"hop": "H moves among the metals", "saddles_on_the_way": 1, "H_moves_Å": [3.38], "film's_change": {"furthest_move": "O by 2.02 Å", "move_over_0.5_Å": "8 O, 2 Zn and 1 Ga", "bonds_broken": "2 In–O, 2 Ga–O and 6 Zn–O", "bonds_made": "1 In–O, 2 Ga–O and 4 Zn–O"}, "saddle": {"its_unstable_mode_moves_most": "O", "hydrogen": [{"nearest_O_Å": 2.318, "its_metals": "Zn at 1.66 Å (3 O), Ga at 1.96 Å (4 O)", "Bader_charge_e": -0.42}], "moving_O's_metals": "Zn at 1.82 Å (3 O), In at 2.07 Å (5 O), In at 2.11 Å (6 O)", "atoms_within_3.5_Å_of_the_moving_O_xyz": "O 0.00 0.00 0.00; Zn -0.94 1.54 0.27; In 0.98 -1.59 0.90; In 1.48 0.74 -1.32; H -1.80 -1.36 0.54; O 0.25 2.44 -0.98; O 1.88 -1.58 -1.09; Zn -2.44 -1.05 -0.97; O 2.89 0.86 0.27; O 0.88 -1.05 2.90; O 0.90 -0.13 -3.11; O -2.19 0.30 2.50", "imaginary_wavenumber_cm⁻¹": 67}, "end": {"hydrogen_is": "H on metal", "hydrogen": [{"nearest_O_Å": 2.608, "its_metals": "Zn at 1.66 Å (3 O), Zn at 1.70 Å (3 O)", "Bader_charge_e": -0.46}]}, "end_over_the_start_eV": {"r²SCAN": -0.39, "HSE06": -0.43, "DD-PBE0": -0.42, "HISS": -0.46, "HSE06, relaxed": -0.43}, "barrier_eV": {"r²SCAN": 1.01, "HSE06": 0.9, "DD-PBE0": 0.89, "HISS": 0.76, "HSE06, relaxed": 0.9}, "barrier's_range_across_methods": {"eV": 0.25, "percent_of_their_mean": 28}, "zero-point_change_eV": 0.03, "rates": {"100 °C": {"prefactor_THz": 2.1, "log10_of_the_rate_per_second": {"r²SCAN": -1.3, "HSE06": 0.2, "DD-PBE0": 0.4, "HISS": 2.0, "HSE06, relaxed": 0.1}, "range_in_decades": 3.4, "H's_rate_over_D's": 1.2}, "250 °C": {"prefactor_THz": 2.5, "log10_of_the_rate_per_second": {"r²SCAN": 2.7, "HSE06": 3.7, "DD-PBE0": 3.9, "HISS": 5.1, "HSE06, relaxed": 3.7}, "range_in_decades": 2.4, "H's_rate_over_D's": 1.1}, "400 °C": {"prefactor_THz": 2.7, "log10_of_the_rate_per_second": {"r²SCAN": 4.9, "HSE06": 5.7, "DD-PBE0": 5.8, "HISS": 6.7, "HSE06, relaxed": 5.7}, "range_in_decades": 1.9, "H's_rate_over_D's": 1.1}}}]}], "note_on_the_runs": "A run of rough relaxations has up to four, with the time of all and the steps of the longest.", "run_times": ["rough r²SCAN relaxations of a search, in our DFT code, 11 runs (169 atoms): 57 to 376 s each on 8 vCPUs (AMD EPYC, Intel Xeon).", "rough r²SCAN bands, with their saddles and descents, in our DFT code, 51 runs (169 atoms): 109 to 1,735 s each on 8 vCPUs (AMD EPYC, Intel Xeon).", "r²SCAN saddle search and single point, in our DFT code, 6 runs (169 atoms): 262 to 393 s each on 8 vCPUs (AMD EPYC).", "single points in HSE06, DD-PBE0, HISS, with the search for lower states, in our DFT code, 4 runs (169 atoms): 42 to 46 s each on one H100.", "HSE06 saddle search and single point, in our DFT code, 4 runs (169 atoms): 27 to 33 s each on one H200.", "r²SCAN relaxation and single point, in our DFT code, 5 runs (169 atoms): 224 to 264 s each on 8 vCPUs (AMD EPYC).", "single points in HSE06, DD-PBE0, HISS, with the search for lower states, in our DFT code, 6 runs (169 atoms): 37 to 46 s each on one H200.", "HSE06 relaxation and single point, in our DFT code, 5 runs (169 atoms): 23 to 40 s each on one H200.", "the whole cell's rough r²SCAN force constants, by finite differences, in our DFT code, 7 runs (169 atoms): 168 to 426 s each on one H200.", "HSE06 saddle search and single point, in our DFT code (169 atoms): 30 s on one H100.", "the whole cell's rough r²SCAN force constants, by finite differences, in our DFT code, 2 runs (169 atoms): 252 to 261 s each on one H100.", "single points in r²SCAN, HSE06, DD-PBE0, HISS, with the search for lower states, in our DFT code, 4 runs (169 atoms): 41 to 62 s each on one H100."]}